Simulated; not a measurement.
{"formula": "LiCa2Pt4Ge3", "space_group": "P-4m2", "property": "relaxed structure and formation energy", "method": {"name": "r²SCAN", "program": "our DFT code", "known_error": "On alloys and other crystals with few anions or none in our tests, it missed measured formation enthalpies by 0.05 eV per atom and volumes by 1.5% on average. Its competing phases and elements may have used any of our builds. Put on one zero, their energies agreed within 0.13 meV per atom in nine of ten, but about one magnetic run in fifty ended in another state."}, "notes": ["A learned potential took the relaxation's first steps, and DFT finished it. No distortion of lower symmetry was looked for, except any that an order of spins or orbitals brings, so the crystal may be unstable against one.", "The values with spin–orbit coupling rest on a further run, with no atom moved. All the others leave it out. In our tests on six compounds, our DFT code and VASP differed by 0.01 eV per atom on average in the coupling's effect on the formation energy.", "The hull is built from a list of measured and predicted phases of these elements, in the same method. Most of those were relaxed by a learned potential and then loosely by DFT, which in a few left the potential's cell as it was.", "In our tests the cohesive energies of 22 transition metals missed by 0.4 eV per atom on average, and a compound carries its elements' errors in proportion.", "The states at the Fermi level are averaged over about 0.1 eV.", "A label such as Pt1 counts that element's sites, in the structure's order.", "The formation energy is relative to bcc Li, fcc Ca, fcc Pt and diamond Ge.", "Our list of phases has no other structure of this formula, so none was compared."], "structure": {"cell": {"a": 4.152, "c": 10.604}, "sites": [["Li", "1a", 0, 0, 0], ["Ca", "2g", 0, 0.5, 0.2464], ["Pt", "1c", 0.5, 0.5, 0.5], ["Pt", "1d", 0, 0, 0.5], ["Pt", "2g", 0, 0.5, 0.8643], ["Ge", "1b", 0.5, 0.5, 0], ["Ge", "2g", 0, 0.5, 0.6351]], "relaxed_in": "r²SCAN", "before_relaxation": {"source": "a calculated one from the Alexandria database", "space_group": "P-4m2", "cell": {"a": 4.182, "c": 10.728}, "sites": [["Li", "1a", 0, 0, 0], ["Ca", "2g", 0, 0.5, 0.2462], ["Pt", "1c", 0.5, 0.5, 0.5], ["Pt", "1d", 0, 0, 0.5], ["Pt", "2g", 0, 0.5, 0.864], ["Ge", "1b", 0.5, 0.5, 0], ["Ge", "2g", 0, 0.5, 0.6355]]}}, "values": {"formation_energy_eV_per_atom": -0.874, "energy_above_hull_meV_per_atom": 0, "cohesive_energy_eV_per_atom": 4.88, "band_gap_eV": 0.0, "states_at_fermi_level_per_eV_per_atom": 0.51, "unenhanced_sommerfeld_coefficient_mJ_per_K2_per_mol_of_atoms": 1.21, "density_g_per_cm3": 9.86, "volume_Å3_per_atom": 18.28, "magnetic_order": "none", "formation_energy_with_spin_orbit_eV_per_atom": -0.85, "band_gap_with_spin_orbit_eV": 0.0, "states_at_fermi_level_with_spin_orbit_per_eV_per_atom": 0.53, "dimensions_of_bonding": 3, "is_polar": false, "nearest_neighbours_Å": {"Pt–Ge": 2.43, "Li–Pt": 2.53, "Ca–Pt": 3.16}, "neighbours": {"Li": "4 Pt at 2.53 Å, 4 Ge at 2.94 Å and 4 Ca at 3.34 Å [distorted cuboctahedron]", "Ca": "8 Pt (4 at 3.16 and 4 at 3.40 Å), 6 Ge (4 at 3.19 and 2 at 3.34 Å) and 2 Li at 3.34 Å", "Pt1 and Pt2": "4 Ge at 2.52 Å, 4 Pt at 2.94 Å and 4 Ca at 3.40 Å", "Pt3": "3 Ge (1 at 2.43 and 2 at 2.53 Å), 2 Li at 2.53 Å and 4 Ca at 3.16 Å", "Ge1": "4 Pt at 2.53 Å, 4 Li at 2.94 Å and 4 Ca at 3.34 Å [distorted cuboctahedron]", "Ge2": "5 Pt (1 at 2.43 and 4 at 2.52 Å) and 4 Ca at 3.19 Å"}, "lowest_mixture_of_other_formulas": [{"formula": "LiCaPt2Ge2", "space_group": "P-3m1", "share_of_atoms": 0.54, "formation_energy_eV_per_atom": -0.838, "structure_is_from": "Alexandria"}, {"formula": "Ca4Pt7Ge6", "space_group": "Im-3m", "share_of_atoms": 0.297, "formation_energy_eV_per_atom": -0.893, "structure_is_by_analogy": true}, {"formula": "CaPt2", "space_group": "Fd-3m", "share_of_atoms": 0.12, "formation_energy_eV_per_atom": -1.024, "structure_is_from": "the Materials Project"}, {"formula": "Li4Pt7Ge6", "space_group": "Im-3m", "share_of_atoms": 0.043, "formation_energy_eV_per_atom": -0.671, "structure_is_from": "Alexandria"}], "energy_above_that_mixture_meV_per_atom": -4}, "notes_on_the_results": {"notes": ["The relaxed crystal is itself among the listed phases, one from Alexandria.", "No lower state came from starting with parallel or opposed spins."]}, "run_times": {"relaxation_and_ground_state": ["The learned potential PET-MAD, first guess at the structure, which DFT may not use (10 atoms): 15 s on 4 vCPUs (AMD EPYC).", "Our DFT code, r²SCAN single point, 9 runs (10 atoms): from 14 s (64 k-points, spin-polarised) to 44 s (196 k-points, spin-polarised, light settings) on 4 vCPUs (Intel Xeon), summing to 4.3 min.", "Our DFT code, r²SCAN single point, 3 runs (20 atoms, spin-polarised, light settings): from 26 s (98 k-points) to 47 s (128 k-points) on 16 vCPUs (Intel Xeon), summing to 1.7 min.", "Our DFT code, r²SCAN relaxation (10 atoms, 196 k-points, 6 steps): 31 s on 4 vCPUs (Intel Xeon).", "Our DFT code, r²SCAN single point with band energies (10 atoms, 256 k-points, bands at 126 k-points): 28 s on 16 vCPUs (Intel Xeon).", "Our DFT code, r²SCAN single point with density of states (10 atoms, 147 k-points, 1,176-point k-mesh for the density of states): 43 s on 4 vCPUs (Intel Xeon).", "Our DFT code, r²SCAN+SOC single point with density of states (10 atoms, 147 k-points, 1,176-point k-mesh for the density of states): 74 s on 16 vCPUs (Intel Xeon).", "Together these used 78 vCPU-minutes."]}}